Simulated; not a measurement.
{"formula": "C11H11N3", "space_group": "C2", "property": "orbital make-up of the electronic states", "method": {"name": "r²SCAN+rVV10, with Löwdin's projections of the states", "program": "our DFT code", "known_error": "In our tests on 61 crystals, our DFT code and VASP agreed within 0.05 eV on a centre and 1 point on a share nine times in ten, but another choice of orbitals often changes a share by 10 to 60% of itself, and typically moves a centre by 0.1 eV, or by 0.3 for an early metal's d and 0.7 for a metal's p."}, "notes": ["Our DFT code projects the states on free atoms' orbitals, made orthogonal by Löwdin's method, and our own script averages over energy, so counts and shares are approximate.", "A shell's centre is the mean energy of the middle 80% of its filled states, over all its element's atoms, and its marks are the means around their 10% and 90% points. Its count includes its share of the bonds, so a formally empty shell has one too.", "Energies are from the valence-band top, and states are counted down to −12 eV. A shell may have gaps between its marks, so its centre is a mean and needn't be a level. Weight in a distant band can pull a mark far out, and the centre too.", "The shares of the highest filled and the lowest empty state are means over any states that are degenerate with them. Those within 0.3 eV can differ, since a flatter band nearby can outweigh that state.", "The rest of the states lies in shells that aren't named, such as most elements' outer s, or in no orbital, as between the atoms.", "The remaining notes are on the crystal's structure and ground state.", "In a crystal of molecules, the gap in r²SCAN+rVV10 was typically 35 to 45% narrower than by G₀W₀ in our tests."], "caution": "Some of these results are doubtful; see the notes after them.", "values": {"filled_shells": {"C 2p": {"electrons_per_atom": 2.7, "centre_eV": -5.24, "lower_mark_eV": -9.6, "upper_mark_eV": -1.2}, "H 1s": {"electrons_per_atom": 0.6, "centre_eV": -6.91, "lower_mark_eV": -10.4, "upper_mark_eV": -4.0}, "N 2p": {"electrons_per_atom": 3.7, "centre_eV": -5.41, "lower_mark_eV": -10.0, "upper_mark_eV": -1.2}}, "shares_within_0.3_eV_of_the_valence_band_top_percent": {"C 2p": 70, "N 2p": 27, "H 1s": 1, "the rest": 2}, "shares_within_0.3_eV_of_the_conduction_band_bottom_percent": {"C 2p": 75, "N 2p": 20, "H 1s": 1, "the rest": 4}, "shares_of_the_highest_filled_state_percent": {"C 2p": 70, "N 2p": 27, "the rest": 2}, "shares_of_the_lowest_empty_state_percent": {"C 2p": 74, "N 2p": 21, "H 1s": 1, "the rest": 4}}, "structure": {"cell": {"a": 17.85, "b": 5.444, "c": 11.28, "beta": 124.52}, "sites": [["C", "4c", 0.0813, 0, 0.4228], ["C", "4c", 0.0841, 0.0491, 0.3035], ["C", "4c", 0.0892, 0.4671, 0.7887], ["C", "4c", 0.1202, 0.1626, 0.5376], ["C", "4c", 0.1283, 0.2648, 0.3019], ["C", "4c", 0.1423, 0.6776, 0.831], ["C", "4c", 0.1478, 0.5253, 0.0217], ["C", "4c", 0.1612, 0.484, 0.1572], ["C", "4c", 0.1628, 0.3764, 0.5363], ["C", "4c", 0.167, 0.4255, 0.4193], ["C", "4c", 0.1792, 0.7152, 0.9777], ["H", "4c", 0.0241, 0.7307, 0.1939], ["H", "4c", 0.0479, 0.8341, 0.4235], ["H", "4c", 0.0617, 0.9238, 0.1179], ["H", "4c", 0.0477, 0.3787, 0.6851], ["H", "4c", 0.0626, 0.222, 0.9071], ["H", "4c", 0.1172, 0.1224, 0.6289], ["H", "4c", 0.1527, 0.7902, 0.7628], ["H", "4c", 0.1932, 0.5036, 0.6261], ["H", "4c", 0.2029, 0.6205, 0.2405], ["H", "4c", 0.2004, 0.592, 0.4196], ["H", "4c", 0.2228, 0.8637, 0.045], ["N", "4c", 0.0396, 0.9034, 0.1824], ["N", "4c", 0.0932, 0.3772, 0.9045], ["N", "4c", 0.1238, 0.2989, 0.1758]], "relaxed_in": "r²SCAN+rVV10", "starting_structure": "a measured one from the Crystallography Open Database"}, "ground_state": {"method": "r²SCAN+rVV10", "program": "our DFT code", "energy_above_hull_meV_per_atom": 181, "magnetic_order": "none"}, "notes_on_the_results": {"notes": ["What a shell has below the lowest energy that is counted, as in the 2s bands of N, O and F, is left out, so its count can be short. That limit may run through a band here, so the marks and centres of H 1s may depend on it."]}, "run_times": {"this_property": ["Our DFT code, r²SCAN+rVV10 single point with density of states (50 atoms, 5×5×5 k-mesh, 12×12×12 k-mesh for the density of states): 5.8 min on 16 vCPUs (AMD EPYC)."]}}